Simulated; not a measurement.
{"formula": "CaRuCu", "space_group": "Imma", "property": "Bader charges", "method": {"name": "r²SCAN, with Bader's analysis of the density", "program": "our DFT code", "known_error": "In our tests on over 100 crystals, our DFT code's and VASP's mean charges of an element differed by 0.01 e in the median, and by about 0.3 e at most, in perchlorates, where our DFT code's match a calculation with all the electrons."}, "notes": ["A Bader charge is not an oxidation state: in a salt it's usually smaller, and in an alloy it also counts how the atoms share the space.", "Our own script averages the atoms' charges, and gives any maximum of the density on a bond between two like atoms of a non-metal or metalloid to those atoms.", "Electrons between the atoms, as in an electride, count as an atom's unless the density has a maximum there."], "values": {"mean_charges_e": {"Ca": 1.3, "Ru": -0.87, "Cu": -0.43}, "mean_basin_volumes_Å3": {"Ca": 12.9, "Ru": 21.8, "Cu": 16.6}}, "structure": {"cell": {"a": 4.948, "b": 5.373, "c": 7.721}, "sites": [["Ca", "4e", 0, 0.25, 0.6184], ["Ru", "4c", 0.25, 0.25, 0.25], ["Cu", "4a", 0, 0, 0]], "relaxed_in": "r²SCAN", "starting_structure": "a calculated one from the Alexandria database"}, "ground_state": {"method": "r²SCAN", "program": "our DFT code", "energy_above_hull_meV_per_atom": 4, "magnetic_order": "none"}, "run_times": {"this_property": ["Our DFT code, r²SCAN single point with Bader charges (6 atoms, 10×10×10 k-mesh): 44 s on 4 vCPUs (Intel Xeon)."]}}